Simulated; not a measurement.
{"material": "amorphous Ge₂₆Se₅₆S₁₈", "family": "selector and phase-change alloys", "design": {"base": "Se", "second": "S", "second_percent": 18, "third": "Ge", "third_percent": 26, "fourth": null, "fourth_percent": 0}, "nominal_atomic_percent": {"Ge": 26.0, "S": 18.0, "Se": 56.0}, "method": "One cell of this glass, which learned potentials quenched from the melt and DFT then relaxed. One cell's values scatter about the glass's. The melts were cooled under a load, which was chosen to bring six trial glasses near their measured densities. So fast a quench leaves more disorder than a real glass has, and the composition may really crystallise or unmix. VASP then calculated the cells in r²SCAN+rVV10 at one k-point, without spin. A cell counts as relaxed if no force is over 0.15 eV/Å. A learned potential proposes how the ions follow a strain or a field, and directions in which it slides are pinned. That can leave one cell's modulus a fifth too high. The moduli are Voigt's averages, an upper bound. Neighbours are counted within 0.4 Å of the sum of their covalent radii but not across four-membered rings, and their means are over the atoms. The mean bond length averages each kind of bond's median. The formation energy is from the elements' crystals and molecules, whose runs had their own cutoff and k-meshes, with no correction. The electrons' responses are plain r²SCAN's. The spectrum is of independent electrons on a finer mesh, with the empty bands raised by HSE06's shift. Tauc's line is fitted where α is 100,000 to 400,000 per cm. The index is at 1550 nm, from that spectrum alone. The index leaves out the defects' absorption, below the Tauc gap or under 0.25 eV in r²SCAN. A nearly gapless cell's index can be a fifth from the others'.", "check_against_measurements": {"summary": "Against measurements on chalcogenide films and glasses, this method's mean error, and its root-mean-square error in a change, were: density 3% low and 4% (32 cases, and 1 with no value); Young's modulus 14% low and 20% (32 cases); index 7% high and 11% (18 cases); dielectric constant κ 4% high and 24% (8 cases, and 2 with no value); Tauc gap 22% low and 29% (27 cases). Over amorphous materials of all sorts, they were 1% high and 2% for 50 bond lengths, and 1% high and 13% for 53 coordination numbers. Between like materials the Tauc gap did no better than predicting no change. There were too few cases to judge dielectric constant κ. No formation energy or thermal conductivity was compared.", "properties": {"density": {"bar": "met", "least_change_taken_as_resolved": "10%"}, "Young's modulus": {"bar": "missed, with an error in a change of 20%, against a bar of 13% and 44% for predicting no change", "least_change_taken_as_resolved": "22%"}, "refractive index": {"bar": "missed, with an error in a change of 11%, against a bar of 3.5% and 22% for predicting no change", "least_change_taken_as_resolved": "13%"}, "mean bond length": {"bar": "missed, with an error in a change of 2.7% among films, against a bar of 2% and 22% for predicting no change", "least_change_taken_as_resolved": "4%"}, "mean coordination number": {"bar": "missed, with an error in a change of 13% (15% among films), against a bar of 10% and 69% for predicting no change", "least_change_taken_as_resolved": "17%"}}, "failed": {"Tauc gap, between like materials": "an error in a change of 29%, against a bar of 9% and 24% for predicting no change"}}, "atoms_in_the_cell": {"Ge": 26, "S": 18, "Se": 56}, "density_g_per_cm3": 3.812, "youngs_modulus_gpa": 13.01, "mean_coordination": 2.52, "mean_bond_length_angstrom": 2.335, "formation_energy_ev_per_atom": -0.175, "static_dielectric_constant": 6.681, "refractive_index": 2.309, "tauc_gap_ev": 1.829, "bulk_modulus_gpa": 9.214, "shear_modulus_gpa": 5.144, "electronic_dielectric_constant": 5.286, "hse06_gap_between_levels_at_gamma_ev": 2.287, "failures": [], "structure_from_the_learned_potential": {"cubic_cell_side_angstrom": 14.509, "positions_angstrom": {"Ge": [[12.631, 1.24, 2.77], [11.206, 12.895, 1.371], [11.563, 3.912, 4.729], [9.65, 11.618, 6.439], [11.081, 9.989, 3.516], [0.24, 0.815, 8.025], [5.167, 5.35, 3.346], [7.298, 0.374, 13.746], [6.923, 6.769, 1.322], [12.445, 0.846, 13.895], [6.888, 7.8, 12.448], [13.116, 3.582, 11.836], [14.319, 9.706, 13.384], [13.525, 4.023, 7.635], [3.636, 11.094, 2.193], [4.192, 13.686, 3.479], [9.53, 9.068, 10.865], [6.056, 4.711, 10.667], [4.161, 2.275, 12.712], [13.629, 8.304, 1.377], [3.235, 8.274, 4.212], [0.843, 2.589, 13.483], [0.932, 12.297, 7.878], [4.13, 13.676, 14.426], [11.89, 10.936, 10.926], [2.899, 9.623, 6.849]], "S": [[12.898, 2.014, 8.422], [3.093, 11.713, 0.09], [11.621, 13.294, 13.73], [13.915, 11.257, 11.842], [8.981, 7.193, 11.948], [11.381, 1.861, 1.057], [3.601, 8.88, 2.099], [5.935, 3.421, 4.154], [5.494, 6.066, 12.37], [11.01, 10.661, 1.395], [6.157, 12.988, 13.835], [2.817, 3.27, 14.226], [0.142, 0.567, 14.139], [5.158, 5.408, 1.109], [4.719, 9.123, 5.662], [11.553, 8.929, 9.938], [11.718, 4.911, 6.722], [3.071, 11.745, 7.519]], "Se": [[0.036, 10.489, 1.116], [2.719, 8.103, 8.648], [2.27, 12.28, 3.719], [8.846, 4.089, 2.294], [13.702, 4.186, 14.053], [0.8, 3.678, 6.143], [7.693, 9.342, 9.349], [4.872, 0.345, 5.453], [9.927, 10.919, 12.271], [6.042, 5.718, 8.494], [14.21, 10.268, 8.1], [6.777, 7.065, 3.678], [1.075, 9.381, 9.797], [8.579, 9.509, 6.101], [8.889, 3.677, 8.802], [14.133, 5.685, 9.218], [5.723, 11.965, 2.921], [9.016, 5.805, 0.719], [13.147, 13.464, 2.64], [1.354, 6.604, 13.615], [11.572, 1.795, 11.918], [1.246, 9.069, 5.21], [1.995, 2.38, 7.718], [13.426, 4.567, 3.35], [8.907, 13.116, 1.936], [9.682, 12.071, 8.786], [3.094, 5.899, 4.328], [11.775, 11.388, 5.318], [4.087, 2.484, 5.08], [8.22, 13.373, 5.569], [8.745, 9.704, 3.774], [3.288, 0.108, 12.395], [6.676, 0.634, 8.68], [0.72, 2.774, 11.131], [4.153, 3.283, 10.554], [11.835, 12.772, 9.403], [3.881, 0.719, 1.696], [8.126, 0.732, 1.442], [1.982, 8.738, 12.919], [11.418, 1.556, 4.779], [6.702, 8.777, 0.087], [0.082, 2.561, 2.869], [0.821, 13.802, 9.74], [14.508, 13.77, 6.244], [8.494, 0.541, 7.16], [12.389, 7.974, 3.371], [8.665, 14.479, 11.837], [8.166, 3.647, 11.037], [6.21, 9.665, 11.123], [6.289, 2.547, 13.695], [12.243, 5.374, 10.557], [0.925, 6.702, 1.414], [6.913, 13.674, 10.459], [12.603, 8.115, 13.729], [9.519, 5.041, 4.313], [8.375, 5.888, 8.26]]}}, "structure_relaxed_by_dft": {"cubic_cell_side_angstrom": 14.423, "positions_angstrom": {"Ge": [[12.566, 1.232, 2.737], [11.15, 12.819, 1.362], [11.482, 3.892, 4.702], [9.579, 11.669, 6.424], [10.998, 9.957, 3.548], [0.235, 0.852, 7.96], [5.205, 5.237, 3.283], [7.25, 0.364, 13.673], [6.912, 6.747, 1.28], [12.337, 0.849, 13.775], [6.88, 7.741, 12.357], [12.989, 3.608, 11.753], [14.263, 9.587, 13.319], [13.452, 4.059, 7.57], [3.586, 10.972, 2.194], [4.063, 13.582, 3.514], [9.514, 8.978, 10.767], [6.034, 4.656, 10.572], [4.137, 2.279, 12.666], [13.521, 8.16, 1.427], [3.272, 8.132, 4.183], [0.812, 2.608, 13.393], [0.95, 12.232, 7.784], [4.048, 13.586, 14.383], [11.861, 10.873, 10.843], [2.933, 9.496, 6.836]], "S": [[12.807, 2.052, 8.381], [3.034, 11.602, 0.082], [11.497, 13.209, 13.612], [13.864, 11.197, 11.805], [8.97, 7.108, 11.884], [11.25, 1.816, 1.053], [3.634, 8.755, 2.067], [5.927, 3.226, 3.933], [5.45, 6.022, 12.274], [10.981, 10.578, 1.405], [6.088, 12.904, 13.799], [2.783, 3.283, 14.173], [0.125, 0.552, 13.983], [5.132, 5.403, 1.051], [4.753, 8.955, 5.653], [11.533, 8.887, 9.806], [11.63, 4.945, 6.676], [3.093, 11.639, 7.464]], "Se": [[0.096, 10.309, 1.163], [2.75, 8.025, 8.673], [2.177, 12.108, 3.724], [8.74, 4.036, 2.283], [13.545, 4.148, 14.006], [0.75, 3.648, 6.012], [7.674, 9.238, 9.259], [4.743, 0.321, 5.485], [9.899, 10.818, 12.185], [6.031, 5.614, 8.385], [14.139, 10.202, 8.025], [6.779, 6.989, 3.65], [1.082, 9.353, 9.76], [8.457, 9.57, 6.111], [8.964, 3.681, 8.769], [14.08, 5.717, 9.163], [5.644, 11.898, 2.932], [8.984, 5.712, 0.668], [13.122, 13.381, 2.579], [1.368, 6.534, 13.604], [11.434, 1.819, 11.819], [1.27, 8.883, 5.223], [1.977, 2.437, 7.628], [13.292, 4.559, 3.262], [8.873, 13.067, 1.997], [9.633, 12.265, 8.739], [3.143, 5.747, 4.32], [11.711, 11.384, 5.328], [4.13, 2.523, 5.142], [8.126, 13.375, 5.517], [8.649, 9.746, 3.785], [3.246, 0.117, 12.34], [6.55, 0.766, 8.623], [0.705, 2.868, 11.038], [4.125, 3.22, 10.48], [11.829, 12.754, 9.361], [3.748, 0.714, 1.739], [8.052, 0.737, 1.474], [2.03, 8.652, 12.865], [11.34, 1.54, 4.745], [6.707, 8.764, 0.068], [0.088, 2.591, 2.785], [0.841, 13.73, 9.658], [0.006, 13.731, 6.159], [8.315, 0.727, 7.038], [12.28, 7.915, 3.451], [8.605, 14.293, 11.766], [8.127, 3.594, 10.978], [6.247, 9.644, 11.067], [6.249, 2.539, 13.688], [12.15, 5.393, 10.432], [0.952, 6.608, 1.49], [6.829, 13.641, 10.344], [12.538, 7.996, 13.662], [9.428, 5.005, 4.289], [8.374, 5.861, 8.229]]}}, "run_times": ["melt and quench on a learned NEP in LAMMPS, and an anneal on PET-MAD-S 1.6, 6 runs (100 atoms): 923 to 1,326 s each on 4 vCPUs (AMD EPYC).", "r²SCAN+rVV10 relaxation in VASP, 6 runs (100 atoms): 472 to 1,342 s each on 16 vCPUs (AMD EPYC, Intel Xeon).", "r²SCAN response to a field in VASP, 4 runs (100 atoms): 1,798 to 3,362 s each on 16 vCPUs (AMD EPYC).", "r²SCAN+rVV10 force constants in VASP, 4 runs (100 atoms): 703 to 789 s each on 16 vCPUs (AMD EPYC, Intel Xeon).", "r²SCAN+rVV10 elastic constants in VASP, 6 runs (100 atoms): 1,099 to 2,367 s each on 16 vCPUs (AMD EPYC, Intel Xeon).", "HSE06 levels in VASP, 4 runs (100 atoms): 180 to 263 s each on 16 vCPUs (AMD EPYC).", "r²SCAN optical spectrum in VASP, 4 runs (100 atoms): 583 to 1,113 s each on 16 vCPUs (AMD EPYC, Intel Xeon)."]}